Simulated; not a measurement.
{"formula": "Sr3SnH2", "space_group": "Cmcm", "property": "effective masses", "method": {"name": "r²SCAN+rVV10 without spin–orbit coupling or phonons, as the bare bands' conductivity masses, averaged over each edge's carriers at 300 K", "program": "The DFT code and BoltzTraP2 26.3.1", "known_error": "In our tests against HSE06 with spin–orbit coupling, r²SCAN's mean masses were 8% off for the electrons of 12 semiconductors and 13% off for the holes of nine, which were mostly too light."}, "notes": ["A carrier's mass is the harmonic mean over directions.", "The distance to the next band is the least at one k-point, among the states within 0.1 eV of the edge.", "Spin–orbit coupling on its heavy atoms can change the masses markedly."], "caution": "The crystal's structure or ground state is in some doubt; see the notes after the results.", "values": {"electron_mass_mₑ": 0.26, "electron_masses_by_direction_mₑ": {"along c": 0.13, "along b": 0.53, "along a": 0.57}, "electron_density_of_states_mass_mₑ": 0.33, "effective_density_of_conduction_states_at_300_K_per_cm3": 4.7e+18, "conduction_bottom_at": "Γ", "distance_to_the_next_conduction_band_eV": 0.65, "hole_mass_mₑ": 0.76, "hole_masses_by_direction_mₑ": {"along a": 0.33, "along b": 1.5, "along c": 4.0}, "hole_density_of_states_mass_mₑ": 1.3, "effective_density_of_valence_states_at_300_K_per_cm3": 3.5e+19, "valence_top_at": "Γ", "distance_to_the_next_valence_band_eV": 0.16}, "structure": {"cell": {"a": 9.467, "b": 12.247, "c": 5.518}, "sites": [["Sr", "4c", 0, 0.1105, 0.25], ["Sr", "8g", 0.2014, 0.3861, 0.25], ["Sn", "4c", 0, 0.6967, 0.25], ["H", "8e", 0.1527, 0, 0]], "relaxed_in": "r²SCAN+rVV10", "starting_structure": "a calculated one, made by putting other elements into a structure from the Materials Project or the Crystallography Open Database and relaxing it with the learned potential PET-OMat"}, "ground_state": {"method": "r²SCAN+rVV10", "program": "dft", "energy_above_hull_meV_per_atom": 3, "magnetic_order": "none"}, "notes_on_the_results": {"notes": ["The remaining notes are on the crystal's structure and ground state.", "In r²SCAN+rVV10, a gap as narrow as this crystal's is often half the real one, or less."]}, "run_times": {"this_property": ["r²SCAN+rVV10 single point with band energies, 6 runs (12 atoms, 80 k-points): from 9 s (bands at 42 k-points) to 24 s (bands at 320 k-points) on 16 vCPUs (Intel Xeon), summing to 95 s.", "BoltzTraP2, band interpolation and Boltzmann transport (12 atoms, 5 bands, 693 irreducible k-points): 18 s on 4 vCPUs (AMD EPYC).", "Together these used 27 vCPU-minutes."]}}